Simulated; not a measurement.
{"material": "amorphous W₆₈Ti₁₇Al₁₅", "nominal_atomic_percent": {"Al": 15.0, "Ti": 17.0, "W": 68.0}, "how_its_cells_were_made": "The learned potential PET-MAD-S 1.6 cooled 6 melts of about 100 atoms (starting temperature 3000 to 3300 K) at 33 to 110 K/ps, with its pressure corrected to DFT's, to 45% of their starting temperature, and then to 300 K in a few ps. VASP, in r²SCAN at one k-point, without spin, then relaxed each glass's atoms and volume at 0 K. So fast a quench leaves more disorder than a real glass has, and the composition may really crystallise or unmix.", "cells": 6, "density": {"method": "The volume that VASP's r²SCAN gave after the learned potential's quench.", "known_error": "Against 31 measured amorphous metals it was 3% high on average, and its root-mean-square error in a change was 9%.", "g_per_cm3": 14.0}, "resistivity": {"method": "Calculated by the Kubo–Greenwood formula, in r²SCAN without spin, by our plane-wave PAW DFT code, at 500 eV on a shifted 3×3×3 mesh. The formula's delta function is broadened to a half-width of 0.1 eV at 1/e of its height. The cells' conductivities are averaged over the axes and then over the cells. The structure is VASP's relaxed one, with no thermal motion, so the temperature enters only by the Fermi function. Spin–orbit coupling, localisation beyond the cell, and a real sample's impurities, voids and surfaces are left out.", "known_error": "It narrowly missed our bar on 93 measured amorphous metals with under 40% of Mn, Fe and Co. It was about 10% low on average, and the root-mean-square error of the logarithm was 26% (32% among films), against 53% for one constant. By a split made afterwards, the 71 that are based on transition metals give 21% against 28%, with 83% of clearly different pairs in the right order, where our bar is 85%. All ten that measure over 300 µΩ cm came out at 0.4 to 0.7 of that. Only one of the 93 held nitrogen, and none was a boride or phosphide of an early transition metal.", "numerical_tests": "In tests on other cells, a 4×4×4 mesh moved seven resistivities by −2 to +7%. In PBEsol, 200 atoms moved three glasses' by about 1%, and raised a better conductor's by 19%. Our own sum on VASP's matrix elements agreed within 3% in three cells, in r²SCAN and PBEsol.", "cautions": ["Some of these results are doubtful; see the notes after them."], "at_300_k_microohm_cm": 162.0, "its_standard_error_over_the_cells": 3.0, "by_cell_microohm_cm": {"1": 174.0, "2": 160.0, "3": 158.0, "4": 165.0, "5": 154.0, "6": 164.0}, "at_other_broadenings_microohm_cm": {"0.05 eV": 167.0, "0.2 eV": 158.0, "0.4 eV": 153.0}, "notes_on_the_results": {"cautions": ["In cells 3 and 4, Bragg reflections are stronger than in most of our glasses, and such partial order can lower the resistivity.", "In cells 1, 2 and 4, the program found no broadening at which the conductivity is level at 300 K.", "Among the checked alloys that were calculated at 100 to 200 µΩ cm, one constant did as well as this method (22%), so a small difference from another such alloy may not be real."]}}, "thermal_conductivity": {"method": "The electrons' part is from the same Kubo–Greenwood sums, in r²SCAN without spin, by our plane-wave PAW DFT code. The vibrations' part is by the harmonic theory of Allen and Feldman, in r²SCAN without spin, by our plane-wave PAW DFT code. That relaxed the atoms of cells 1 and 2 again, and found the force constants by perturbation theory, at 500 eV and Γ with the levels smeared by 0.2 eV. They were interpolated to 4×4×4 wavevectors, and the theory's delta function was given a standard deviation of 0.5 to 0.52 meV. The structure is frozen at every temperature. Anharmonicity and the long free paths of sound waves are left out.", "known_error": "It failed our check on 17 totals from laboratories, with a root-mean-square error of the logarithm of 44%, against 42% for a guess from one resistivity for all. Without one paper's three Fe–Sn films, whose values are indirect, those are 27 and 39%. By a split made afterwards, the seven non-magnetic ones, all bulk glasses of Zr or Pd, give 9 and 15%, but are too few to judge by. The electrons' part has the resistivity's error. In five non-magnetic glasses the vibrations' part was 0.4 to 0.8 of what the measured total leaves after the Wiedemann–Franz law. Only room temperature was compared.", "total_at_300_k_w_per_m_k": 4.99, "electrons_part_at_300_k_w_per_m_k": 4.53, "their_lorenz_number_v2_per_k2": 2.45e-08, "vibrations_part_at_300_k_w_per_m_k": 0.47, "total_by_temperature_w_per_m_k": {"100 K": 1.89, "150 K": 2.68, "200 K": 3.46, "250 K": 4.23, "300 K": 4.99, "400 K": 6.53, "500 K": 8.08, "600 K": 9.65}}, "thermopower": {"method": "The same Kubo–Greenwood sums, in r²SCAN without spin, by our plane-wave PAW DFT code.", "known_error": "It isn't converged in the mesh or the broadening, and halving or doubling that flipped its sign in about a third of 270 alloys. In three papers' nine glasses, eight of them based on Ca or Ga, its sign was right, and its root-mean-square error was 4 µV/K, against 6 for guessing zero. It didn't follow their changes with composition.", "at_300_k_microvolt_per_k": 0.2, "its_standard_error_over_the_cells": 2.0, "at_other_broadenings_microvolt_per_k": {"0.05 eV": 1.6, "0.2 eV": 1.0}}, "density_of_states": {"method": "Our sums over the same levels, in r²SCAN without spin, by our plane-wave PAW DFT code, each broadened by exp(−x²/s²) with s = 0.15 eV, and counting both spins.", "known_error": "It wasn't checked against measurements. A measured Sommerfeld coefficient is larger than the bare one, by the electrons' coupling to vibrations and spins.", "at_the_fermi_level_per_ev_and_atom": 0.68, "bare_sommerfeld_coefficient_mj_per_k2_and_mole_of_atoms": 1.6, "by_depth_below_the_fermi_level_per_ev_and_atom": {"0.5 eV": 0.81, "1 eV": 0.93, "1.5 eV": 1.02, "2 eV": 1.1, "2.5 eV": 1.11, "3 eV": 1.01, "3.5 eV": 0.76, "4 eV": 0.66, "4.5 eV": 0.63, "5 eV": 0.6, "5.5 eV": 0.4, "6 eV": 0.25, "6.5 eV": 0.2, "7 eV": 0.16, "7.5 eV": 0.13, "8 eV": 0.1}}, "thermodynamics": {"method": "Our harmonic sums over the modes of cells 1 and 2, in r²SCAN without spin, by our plane-wave PAW DFT code, at constant volume and with no part for electrons or spins.", "known_error": "They weren't checked against measurements. They leave out anharmonicity, expansion, the glass transition and the configurational entropy.", "heat_capacity_j_per_g_k": {"100 K": 0.113, "150 K": 0.142, "200 K": 0.156, "250 K": 0.164, "300 K": 0.169, "400 K": 0.175, "500 K": 0.177, "600 K": 0.178}, "vibrational_entropy_at_300_k_j_per_k_and_mole_of_atoms": 33.9, "zero_point_energy_mev_per_atom": 32.5}, "notes_on_the_results": {"remarks": ["2 of the 6 melts showed Bragg peaks at first, and ended amorphous only when cooled again, faster."]}, "run_times": ["r²SCAN ground state and Kubo–Greenwood sums in our DFT code, 6 runs (97 to 103 atoms): 215 to 339 s each on 16 vCPUs (AMD EPYC).", "r²SCAN relaxation, perturbation theory and Allen–Feldman sums in our DFT code, 2 runs (97 to 103 atoms): 685 to 792 s each on 16 vCPUs (AMD EPYC)."]}